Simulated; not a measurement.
{"formula": "Zr2Rh12Si7", "space_group": "P-3", "property": "plasma frequency and Fermi velocity", "method": {"name": "r²SCAN", "program": "The DFT code and BoltzTraP2 26.3.1", "known_error": "In our tests on 28 metals, its plasma frequencies missed the measured ones by 13% in the median and were mostly too high, most of all in the magnets Fe and FeSn, at 1.7 and 2.6 times the measured."}, "notes": ["BoltzTraP2 interpolated the bands from 16928 irreducible k-points. The sums over the Fermi surface are at 300 K, without spin–orbit coupling. The plasma frequency is Drude's, unscreened. All electrons are taken to have one mean free path λ, which isn't calculated. Correlations that make electrons heavier are left out."], "caution": "Some of these results are doubtful; see the notes after them.", "values": {"plasma_frequency_eV": 0.97, "rms_fermi_velocity_1e5_m_per_s": 1.86, "resistivity_times_mean_free_path_1e-16_ohm_m2": 108, "lowest_plasma_frequency_eV": 0.8, "highest_plasma_frequency_eV": 1.24, "resistivity_times_mean_free_path_along_best_axis_1e-16_ohm_m2": 74.3, "resistivity_times_mean_free_path_along_worst_axis_1e-16_ohm_m2": 139}, "structure": {"cell": {"a": 9.595, "c": 3.782}, "sites": [["Zr", "2d", "1/3", "2/3", 0.2482], ["Rh", "6g", 0.0669, 0.4463, 0.7483], ["Rh", "6g", 0.1208, 0.2651, 0.2448], ["Si", "1a", 0, 0, 0], ["Si", "6g", 0.1138, 0.709, 0.7485]], "relaxed_in": "r²SCAN", "starting_structure": "a calculated one from the Alexandria database"}, "ground_state": {"method": "r²SCAN", "program": "dft", "energy_above_hull_meV_per_atom": 5, "magnetic_order": "none"}, "notes_on_the_results": {"notes": ["The plasma frequency is 0.80 eV in the ab plane and 1.24 along c, with a root mean square of 0.97. On their own k-mesh, these sums have 0.15 states per eV and atom at the Fermi level.", "The resistivity times λ is 139 × 10⁻¹⁶ Ω m² in the ab plane and 74.3 along c, with a harmonic mean of 108.", "In this method it has few carriers, whose number rests on a slight overlap of the bands, so these figures are only rough.", "The remaining notes are on the crystal's structure and ground state.", "The ground state's bands, in r²SCAN, touch or overlap only slightly, and that functional can close a real gap."]}, "run_times": {"this_property": ["r²SCAN single point with band energies, 52 runs (21 atoms, 176 k-points): from 31 s (bands at 128 k-points) to 2.7 min (bands at 657 k-points) on 16 vCPUs, summing to 64 min.", "BoltzTraP2, band interpolation and Boltzmann transport, 5 runs (21 atoms, 9 bands): from 2 s (55 irreducible k-points) to 48 s (2,905 irreducible k-points) on 4 vCPUs (AMD EPYC), summing to 60 s.", "BoltzTraP2, band interpolation and Boltzmann transport, 2 runs (21 atoms, 9 bands): 2.5 min (7,226 irreducible k-points) and 17 min (16,928 irreducible k-points) on 32 vCPUs (AMD EPYC).", "Together these used 27 vCPU-hours."]}}